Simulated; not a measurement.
{"formula": "Nb5V3S20", "space_group": "Cm", "property": "orbital make-up of the electronic states", "method": {"name": "r²SCAN+rVV10, with Löwdin's projections of the states", "program": "our DFT code", "known_error": "In our tests on 61 crystals, our DFT code and VASP agreed within 0.05 eV on a centre and 1 point on a share nine times in ten, but another choice of orbitals often changes a share by 10 to 60% of itself, and typically moves a centre by 0.1 eV, or by 0.3 for an early metal's d and 0.7 for a metal's p."}, "notes": ["Our DFT code projects the states on free atoms' orbitals, made orthogonal by Löwdin's method, and our own script averages over energy, so counts and shares are approximate.", "A shell's centre is the mean energy of the middle 80% of its filled states, over all its element's atoms, and its marks are the means around their 10% and 90% points. Its count includes its share of the bonds, so a formally empty shell has one too.", "Energies are from the Fermi level, and states are counted down to −17 eV. A shell may have gaps between its marks, so its centre is a mean and needn't be a level. Weight in a distant band can pull a mark far out, and the centre too.", "Densities of states are of both spins, and are converged to about 5%, except beside narrow peaks and in dips. Those at the Fermi level are averaged over about 0.1 eV, so beside a steep edge they take in its tail.", "The rest of the states lies in shells that aren't named, such as most elements' outer s, or in no orbital, as between the atoms. Most metals' empty p shells aren't projected on, so their neighbours' counts and shares take in part of that weight.", "The remaining notes are on the crystal's structure and ground state.", "r²SCAN+rVV10 can give a metal moments that are too large, or that the real one lacks, and can choose the wrong order."], "caution": "The crystal's structure or ground state is in some doubt; see the notes after the results.", "values": {"filled_shells": {"Nb 4d": {"electrons_per_atom": 3.9, "centre_eV": null, "lower_mark_eV": null, "upper_mark_eV": -1.1}, "V 3d": {"electrons_per_atom": 3.7, "centre_eV": -2.34, "lower_mark_eV": -6.0, "upper_mark_eV": -0.4}, "S 3p": {"electrons_per_atom": 4.3, "centre_eV": -3.93, "lower_mark_eV": -6.4, "upper_mark_eV": -1.7}}, "states_at_the_fermi_level_per_eV_per_atom": 0.082, "mean_states_per_eV_per_atom_in_ranges_from_the_fermi_level": {"−1.5 to 0 eV": 0.31, "−0.3 to 0 eV": 0.21, "0 to 0.3 eV": 0.1, "0 to 1.5 eV": 0.39}, "shares_at_the_fermi_level_percent": {"Nb 4d": 50, "S 3p": 30, "V 3d": 16, "the rest": 4}, "states_at_the_fermi_level_per_eV_per_atom_of_its_element": {"Nb 4d": 0.23, "V 3d": 0.12, "S 3p": 0.035}}, "structure": {"cell": {"a": 17.664, "b": 6.732, "c": 10.134, "beta": 116.93}, "sites": [["Nb", "2a", 0.0008, 0, -0.0004], ["Nb", "2a", 0.133, 0, 0.5534], ["Nb", "2a", 0.5, 0, 0], ["Nb", "4b", 0.4159, 0.249, 0.2753], ["V", "2a", 0.6303, 0, 0.5452], ["V", "4b", 0.2916, 0.2672, 0.7397], ["S", "2a", 0.0193, 0, 0.2698], ["S", "2a", 0.217, 0, 0.8049], ["S", "2a", 0.297, 0, 0.1573], ["S", "2a", 0.352, 0, 0.3837], ["S", "2a", 0.3835, 0, 0.7322], ["S", "2a", 0.5209, 0, 0.2741], ["S", "2a", 0.7118, 0, 0.7988], ["S", "2a", 0.7975, 0, 0.1576], ["S", "2a", 0.853, 0, 0.3839], ["S", "2a", 0.888, 0, 0.7247], ["S", "4b", 0.0303, 0.2524, 0.548], ["S", "4b", 0.0642, 0.2506, 0.8924], ["S", "4b", 0.1191, 0.2504, 0.1189], ["S", "4b", 0.2067, 0.2534, 0.4821], ["S", "4b", 0.3967, 0.2508, 0.0041]], "relaxed_in": "r²SCAN+rVV10", "starting_structure": "a calculated one from the Materials Project"}, "ground_state": {"method": "r²SCAN+rVV10", "program": "our DFT code", "energy_above_hull_meV_per_atom": 0, "magnetic_order": "antiferromagnetic"}, "notes_on_the_results": {"notes": ["Part of Nb 4d lies far down, among the s bands, which pull its lower mark down to −10.5 eV, and can pull its centre too, which comes out at −4.15 eV, so neither is given as a value.", "Within 1.5 eV of the Fermi level the density of states, per eV and atom and averaged over about 0.1 eV, is highest (0.88) at the upper end of that range. Within 1.5 eV of the Fermi level it is lowest (0.072) at +0.05 eV.", "The remaining notes are on the crystal's structure and ground state.", "The ground state's bands, in r²SCAN+rVV10, touch or overlap only slightly, and that functional can close a real gap."]}, "run_times": {"this_property": ["Our DFT code, r²SCAN+rVV10 single point with density of states (56 atoms, 4×4×4 k-mesh, 336-point k-mesh for the density of states, spin-polarised): 36 min on 16 vCPUs (AMD EPYC)."]}}